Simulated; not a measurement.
{"formula": "Ca2ZnWN4", "space_group": "Pmn2_1", "property": "effective masses", "method": {"name": "r²SCAN without spin–orbit coupling or phonons, as the bare bands' conductivity masses, averaged over each edge's carriers at 300 K", "program": "The DFT code and BoltzTraP2 26.3.1", "known_error": "We have no test on bands as narrow as its holes', whose masses depend strongly on the functional, and whose real carriers often hop as small polarons, while in our tests the electrons' masses of 12 semiconductors were 8% off HSE06's."}, "notes": ["A carrier's mass is the harmonic mean over directions.", "The distance to the next band is the least at one k-point, among the states within 0.1 eV of the edge.", "Coordinates of k are in the reciprocal axes of the conventional cell.", "The remaining notes are on the crystal's structure and ground state.", "The gap in r²SCAN is typically 20 to 30% too narrow, by our tests."], "caution": "The crystal's structure or ground state is in some doubt; see the notes after the results.", "values": {"electron_mass_mₑ": 1.9, "electron_masses_by_direction_mₑ": {"along c": 1.3, "along a": 2.2, "along b": 3.0}, "electron_density_of_states_mass_mₑ": 3.1, "effective_density_of_conduction_states_at_300_K_per_cm3": 1.3e+20, "conduction_bottom_at": "near k = (0, 0.12, 0)", "distance_to_the_next_conduction_band_eV": 0.52, "hole_mass_mₑ": 5.2, "hole_masses_by_direction_mₑ": {"along b": 3.2, "along c": 7.3, "along a": 7.7}, "hole_density_of_states_mass_mₑ": 7.6, "effective_density_of_valence_states_at_300_K_per_cm3": 5.2e+20, "valence_top_at": "zone-boundary point k = (0.5, 0.5, 0)", "distance_to_the_next_valence_band_eV": 0.0}, "structure": {"cell": {"a": 6.98, "b": 6.327, "c": 5.475}, "sites": [["Ca", "4b", 0.2477, 0.1827, 0], ["Zn", "2a", 0, 0.3376, 0.4849], ["W", "2a", 0, 0.6608, 0.9805], ["N", "2a", 0, 0.3963, 0.1231], ["N", "2a", 0, 0.6231, 0.6468], ["N", "4b", 0.2292, 0.8104, 0.0544]], "relaxed_in": "r²SCAN", "starting_structure": "a calculated one from the Alexandria database"}, "ground_state": {"method": "r²SCAN", "program": "dft", "energy_above_hull_meV_per_atom": 58, "magnetic_order": "none"}, "notes_on_the_results": {"notes": ["Two bands meet at the valence top.", "The remaining notes are on the crystal's structure and ground state.", "The crystal lies 58 meV per atom above another structure of this formula, one from our own calculations in space group P2_1/m."]}, "run_times": {"this_property": ["r²SCAN single point with band energies, 5 runs (16 atoms, 48 k-points): from 13 s (bands at 54 k-points) to 27 s (bands at 279 k-points) on 16 vCPUs (AMD EPYC), summing to 1.7 min.", "r²SCAN single point with band energies (16 atoms, 48 k-points, bands at 2 k-points): 14 s on 4 vCPUs (AMD EPYC).", "BoltzTraP2, band interpolation and Boltzmann transport (16 atoms, 5 bands, 543 irreducible k-points): 5 s on 4 vCPUs (AMD EPYC).", "Together these used 29 vCPU-minutes."]}}